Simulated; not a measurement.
{"material": "amorphous SiO₂/largely crystalline HfO₂ with an oxide layer of 75% Dy and 25% Y", "family": "dipole layers between amorphous silica and largely crystalline hafnia", "design": {"dopant": "Y", "codopant": "Dy", "share": 75}, "added_cations_1e14_per_cm2": {"Dy": 5.44, "Y": 1.81}, "method": "Learned potentials made this structure. NEP89 quenched the two films, and PET-MAD relaxed them, and then, with every mass set to 25 u, melted the middle of the stack at 5000 K, held it at 3200 K for 4.5 ps, cooled it to 1400 K in 9 ps and then to 100 K, and relaxed it. r²SCAN in our DFT code at 500 eV (PAW, Γ point, dipole correction) then relaxed it for up to 12 steps, towards 0.12 eV/Å. Atoms tagged 0 stayed where the potentials put them, and those tagged 2 moved as one body. The undoped stacks' and crystalline oxides' values were calculated beforehand in our DFT code, with the same PAW files. A threshold shift is the vacuum step of a blank, which is the same stack with a layer of HfO₂, less this stack's. The learned potential is poor for open 4f shells, so it melted Y in place of Dy, and only the DFT relaxation tells the two apart. There Dy is trivalent, with its 4f electrons held in the core, so their levels are left out of the gap.", "check_against_measurements": "This method missed its check: for six elements, differences between mean shifts were 0.32 V off, where 0.25 was allowed and predicting no change gives 0.44. That supports a large change's direction, and not its size. The other quantities are unchecked. Measured with Dy alone, in other stacks: about −0.25 V from a 1 nm cap, of which an unknown share reached the interface (Van Elshocht et al., Journal of Vacuum Science and Technology B 27, 209, 2009). Measured with Y alone, in other stacks: −0.14 V for 0.1 nm of its oxide, and −0.22 V for 0.7 nm (Zheng et al., IEEE Transactions on Electron Devices, 2022).", "limits": "There is no silicon channel, gate metal or fixed charge, and the layer was put at the interface by hand. The potentials have no explicit long-range electrostatics. PET-MAD's energies favour large dipoles more than r²SCAN's do, so it probably exaggerates differences between layers. The slab's free faces can set its gap. The melt's height is fixed by an assumed volume for each oxide, which the added thickness mostly repeats.", "note": "This is one small glass. Its step scatters from glass to glass by 0.6 to 1.2 V, depending on the layer, so only the mean of many is a prediction. A state's shares are as our DFT code divides it among the atoms, and another division would give other shares.", "caution": "Some of these results are doubtful; see the notes after them.", "zero_of_the_shifts": "The blank only adds HfO₂ to HfO₂, which should shift nothing, yet its vacuum step lies 0.26 ± 0.05 V from that of the stack with no layer, for an unknown cause. So the zero of these shifts is unsure by about that much, and those from the blank were mostly more negative than the measured ones.", "threshold_shift_of_all_cells_V": {"mean": -0.321, "standard_error": 0.068, "cells": 128, "mean_from_the_stack_with_no_layer": -0.056}, "r2SCAN": {"vacuum_step_hafnia_less_silica_eV": 0.177, "slab_gap_eV": 3.792, "highest_filled_state_shares": {"O": 0.95, "Si": 0.0, "Hf": 0.04, "Dy": 0.0, "Y": 0.0}, "lowest_empty_state_shares": {"O": 0.67, "Si": 0.13, "Hf": 0.05, "Dy": 0.12, "Y": 0.04}, "threshold_shift_V": -1.572, "largest_force_left_eV_per_angstrom": 0.061, "dopants": {"Dy": {"effective_coordination_number": 5.17, "oxygen_bond_angstrom": 2.235, "share_of_its_oxygens_on_Si": 0.52, "share_of_its_oxygens_on_Hf": 0.52}, "Y": {"effective_coordination_number": 4.35, "oxygen_bond_angstrom": 2.169, "share_of_its_oxygens_on_Si": 0.89, "share_of_its_oxygens_on_Hf": 0.22}}, "Si_O_Si_bridges": 38, "oxygens_on_one_Si": 20, "O_O_bonds": 0}, "structure_from_the_learned_potentials": {"cell_angstrom": [10.5, 10.5, 29.0], "elements": "O O Si O Si O O O O O Si Si O O O O O O O Si O O Si O O O O O Si O O O O Si O Si O Si O O Si O O O Si O O O Si O Si Si Si Si Si O O O O O O O O O Si Si Si Si O Si O Si O O O Hf O O O O O O O Hf Hf O O O O O Hf Hf O O O O O O Hf Hf O O Hf O Hf O O Hf Hf O Hf Hf O O Hf O Hf O O Hf O O O O O O Hf O Hf O O Hf O O O Hf O Hf Hf O O Hf Hf O O Dy Y O Y O O Dy O O Dy Dy O O Dy O O Dy O O", "tags": "11101100100001111100010011001010101110101001101101000000001100000111111121221212111222211121221111211111122112211222122221212222112211121122211211111111111111111111", "positions_angstrom": [[4.005, 3.374, 11.113], [10.127, 4.709, 9.43], [1.3, 0.765, 9.306], [2.556, 7.418, 8.714], [8.676, 1.518, 9.491], [5.932, 4.774, 14.301], [2.048, 0.667, 7.887], [3.734, 3.728, 5.953], [1.369, 9.687, 9.825], [0.396, 8.59, 7.669], [4.088, 7.032, 8.364], [5.14, 9.681, 6.834], [4.251, 5.845, 7.276], [10.291, 1.399, 9.239], [4.997, 0.564, 11.128], [5.72, 7.948, 18.021], [0.173, 7.284, 9.87], [4.18, 8.743, 11.79], [7.866, 5.01, 7.564], [4.957, 4.532, 6.638], [5.914, 10.472, 8.036], [8.191, 10.489, 9.37], [1.022, 4.642, 8.527], [4.654, 8.32, 7.574], [2.559, 6.64, 12.752], [6.291, 8.899, 10.152], [7.579, 8.41, 7.865], [7.849, 2.363, 8.304], [8.49, 6.855, 15.231], [9.134, 9.117, 5.792], [4.963, 1.842, 13.419], [1.551, 3.405, 7.615], [6.808, 4.296, 9.929], [1.189, 8.236, 9.017], [6.573, 9.63, 12.698], [9.618, 6.077, 10.264], [4.712, 2.891, 15.878], [7.139, 3.821, 8.384], [1.427, 3.746, 11.965], [9.204, 5.132, 5.421], [2.461, 3.43, 10.766], [6.347, 9.361, 5.759], [3.873, 10.435, 6.161], [2.215, 4.604, 9.628], [5.589, 9.577, 11.449], [7.524, 7.031, 5.678], [6.178, 5.789, 11.85], [8.359, 2.107, 10.975], [2.306, 0.413, 6.303], [2.035, 1.804, 10.352], [7.704, 5.474, 6.016], [7.001, 9.549, 8.859], [0.225, 5.644, 5.809], [2.143, 3.384, 6.073], [7.676, 8.526, 6.24], [5.615, 3.677, 7.855], [6.231, 4.824, 5.609], [2.024, 1.841, 5.57], [5.209, 6.531, 9.509], [7.658, 6.716, 13.81], [0.423, 7.21, 5.353], [0.58, 5.734, 7.403], [1.295, 9.807, 5.638], [1.266, 4.502, 5.244], [0.193, 8.676, 6.078], [3.654, 7.748, 13.046], [6.533, 5.922, 10.284], [5.052, 1.563, 15.028], [8.035, 6.512, 9.98], [6.202, 6.107, 13.455], [3.016, 8.913, 13.981], [0.325, 0.871, 14.805], [9.376, 6.935, 21.921], [4.173, 3.085, 19.765], [7.627, 9.688, 23.694], [5.88, 8.399, 23.315], [4.056, 0.293, 20.068], [2.381, 4.416, 21.731], [0.712, 8.266, 19.775], [4.131, 2.005, 23.753], [10.269, 3.744, 14.121], [5.012, 7.178, 13.752], [9.957, 6.131, 15.142], [9.383, 3.157, 23.319], [0.628, 0.572, 22.22], [5.885, 4.407, 21.734], [0.632, 2.006, 23.748], [2.418, 7.953, 17.765], [0.698, 0.306, 20.07], [7.628, 0.251, 20.094], [9.378, 8.4, 23.313], [9.356, 9.319, 19.6], [4.124, 9.69, 23.689], [7.628, 7.248, 23.741], [6.066, 2.953, 17.94], [7.94, 3.337, 15.938], [4.213, 5.58, 20.114], [10.015, 5.112, 17.774], [7.628, 5.816, 22.215], [6.224, 4.232, 16.253], [5.809, 0.195, 18.07], [9.365, 7.661, 18.18], [5.806, 9.475, 19.598], [2.216, 2.757, 18.039], [2.383, 9.484, 19.633], [4.126, 7.25, 23.741], [4.129, 4.445, 23.687], [2.379, 4.049, 19.604], [0.624, 1.508, 18.355], [0.624, 9.691, 23.685], [4.127, 5.819, 22.215], [7.457, 6.91, 18.283], [7.648, 5.587, 19.813], [7.633, 2.003, 23.756], [4.129, 0.572, 22.227], [0.63, 4.446, 23.682], [4.072, 6.776, 18.523], [5.882, 9.658, 21.736], [2.379, 6.938, 21.917], [5.883, 3.154, 23.321], [2.382, 1.686, 21.933], [9.382, 0.932, 13.999], [5.878, 6.932, 21.924], [7.596, 6.024, 16.359], [2.376, 9.662, 21.731], [9.381, 4.411, 21.731], [2.382, 3.157, 23.317], [5.882, 1.682, 21.94], [9.79, 3.826, 16.113], [7.698, 3.061, 19.874], [9.379, 1.686, 21.935], [7.63, 0.569, 22.228], [0.586, 5.565, 20.078], [9.505, 0.099, 18.095], [2.433, 5.504, 18.176], [2.378, 8.402, 23.31], [0.599, 2.968, 19.92], [5.936, 4.108, 19.625], [0.628, 5.821, 22.209], [7.633, 4.444, 23.689], [9.373, 9.661, 21.734], [9.437, 4.09, 19.587], [0.689, 6.723, 18.426], [0.629, 7.25, 23.737], [1.317, 1.214, 13.495], [5.84, 2.542, 11.546], [0.716, 5.573, 13.261], [0.36, 1.965, 16.038], [7.736, 10.03, 14.426], [4.025, 8.262, 19.865], [7.541, 8.318, 19.755], [4.144, 1.66, 18.088], [3.774, 0.561, 15.264], [2.289, 0.15, 17.935], [3.286, 0.404, 12.95], [7.657, 1.436, 18.234], [0.65, 9.932, 15.405], [9.498, 2.739, 17.98], [10.191, 2.458, 12.45], [9.746, 5.731, 11.807], [8.396, 8.407, 15.596], [2.533, 9.419, 16.084], [5.639, 5.413, 17.922], [6.456, 0.89, 15.422]]}, "structure_after_r2SCAN": {"cell_angstrom": [10.5, 10.5, 29.0], "elements": "O O Si O Si O O O O O Si Si O O O O O O O Si O O Si O O O O O Si O O O O Si O Si O Si O O Si O O O Si O O O Si O Si Si Si Si Si O O O O O O O O O Si Si Si Si O Si O Si O O O Hf O O O O O O O Hf Hf O O O O O Hf Hf O O O O O O Hf Hf O O Hf O Hf O O Hf Hf O Hf Hf O O Hf O Hf O O Hf O O O O O O Hf O Hf O O Hf O O O Hf O Hf Hf O O Hf Hf O O Dy Y O Y O O Dy O O Dy Dy O O Dy O O Dy O O", "tags": "11101100100001111100010011001010101110101001101101000000001100000111111121221212111222211121221111211111122112211222122221212222112211121122211211111111111111111111", "positions_angstrom": [[4.102, 3.373, 10.972], [10.134, 4.689, 9.423], [1.311, 0.773, 9.309], [2.556, 7.418, 8.714], [8.692, 1.524, 9.49], [6.058, 4.89, 14.311], [2.048, 0.667, 7.887], [3.734, 3.728, 5.953], [1.364, 9.691, 9.817], [0.396, 8.59, 7.669], [4.088, 7.032, 8.364], [5.14, 9.681, 6.834], [4.251, 5.845, 7.276], [10.301, 1.395, 9.22], [5.132, 0.642, 11.114], [5.995, 8.144, 18.001], [0.194, 7.27, 9.874], [4.285, 8.854, 11.805], [7.866, 5.01, 7.564], [4.957, 4.532, 6.638], [5.914, 10.472, 8.036], [8.192, 10.501, 9.354], [1.022, 4.642, 8.527], [4.654, 8.32, 7.574], [2.679, 6.756, 12.714], [6.334, 8.898, 10.163], [7.579, 8.41, 7.865], [7.849, 2.363, 8.304], [8.652, 6.959, 15.141], [9.134, 9.117, 5.792], [5.095, 2.032, 13.396], [1.551, 3.405, 7.615], [6.836, 4.328, 9.918], [1.189, 8.236, 9.017], [6.708, 9.726, 12.677], [9.64, 6.061, 10.269], [4.926, 3.007, 15.902], [7.139, 3.821, 8.384], [1.573, 3.812, 11.93], [9.204, 5.132, 5.421], [2.548, 3.451, 10.705], [6.347, 9.361, 5.759], [3.873, 10.435, 6.161], [2.249, 4.64, 9.585], [5.697, 9.654, 11.455], [7.524, 7.031, 5.678], [6.231, 5.854, 11.841], [8.396, 2.134, 10.964], [2.306, 0.413, 6.303], [2.048, 1.843, 10.313], [7.704, 5.474, 6.016], [7.001, 9.549, 8.859], [0.225, 5.644, 5.809], [2.143, 3.384, 6.073], [7.676, 8.526, 6.24], [5.615, 3.677, 7.855], [6.231, 4.824, 5.609], [2.024, 1.841, 5.57], [5.233, 6.544, 9.492], [7.777, 6.807, 13.745], [0.423, 7.21, 5.353], [0.58, 5.734, 7.403], [1.295, 9.807, 5.638], [1.266, 4.502, 5.244], [0.193, 8.676, 6.078], [3.765, 7.858, 13.052], [6.562, 5.957, 10.275], [5.256, 1.721, 14.996], [8.074, 6.524, 9.971], [6.307, 6.204, 13.442], [3.144, 9.021, 13.989], [0.529, 1.032, 14.788], [9.645, 7.146, 21.892], [4.43, 3.293, 19.741], [7.896, 9.898, 23.665], [6.148, 8.609, 23.285], [4.321, 0.502, 20.026], [2.65, 4.626, 21.702], [0.973, 8.473, 19.757], [4.399, 2.216, 23.724], [10.47, 3.827, 14.082], [5.125, 7.28, 13.746], [10.093, 6.191, 15.038], [9.652, 3.367, 23.29], [0.897, 0.782, 22.191], [6.153, 4.617, 21.705], [0.901, 2.216, 23.719], [2.666, 8.15, 17.752], [0.97, 0.519, 20.037], [7.897, 0.451, 20.061], [9.646, 8.61, 23.284], [9.62, 9.532, 19.574], [4.393, 9.9, 23.66], [7.897, 7.458, 23.712], [6.324, 3.147, 17.928], [8.161, 3.536, 15.905], [4.482, 5.791, 20.084], [10.244, 5.342, 17.726], [7.897, 6.027, 22.185], [6.436, 4.397, 16.262], [6.089, 0.389, 18.035], [9.628, 7.895, 18.138], [6.076, 9.675, 19.566], [2.473, 2.976, 18.008], [2.646, 9.696, 19.619], [4.394, 7.46, 23.711], [4.397, 4.655, 23.657], [2.631, 4.255, 19.578], [0.889, 1.721, 18.33], [0.893, 9.901, 23.656], [4.396, 6.029, 22.185], [7.739, 7.118, 18.258], [7.913, 5.79, 19.773], [7.901, 2.214, 23.726], [4.398, 0.782, 22.197], [0.899, 4.656, 23.653], [4.335, 6.984, 18.502], [6.151, 9.868, 21.707], [2.648, 7.148, 21.887], [6.152, 3.364, 23.292], [2.65, 1.896, 21.903], [9.581, 1.075, 13.978], [6.147, 7.142, 21.895], [7.778, 6.201, 16.317], [2.645, 9.872, 21.702], [9.65, 4.621, 21.702], [2.65, 3.368, 23.288], [6.15, 1.893, 21.91], [10.008, 4.004, 16.09], [7.962, 3.263, 19.852], [9.648, 1.896, 21.906], [7.899, 0.779, 22.198], [0.836, 5.769, 20.046], [9.774, 0.311, 18.071], [2.686, 5.712, 18.16], [2.646, 8.612, 23.281], [0.852, 3.172, 19.892], [6.19, 4.318, 19.611], [0.896, 6.031, 22.18], [7.902, 4.654, 23.66], [9.641, 9.871, 21.705], [9.692, 4.3, 19.564], [0.941, 6.935, 18.418], [0.898, 7.46, 23.707], [1.498, 1.347, 13.456], [5.956, 2.612, 11.523], [0.862, 5.644, 13.194], [0.589, 2.135, 16.005], [7.937, 10.162, 14.368], [4.286, 8.468, 19.836], [7.81, 8.515, 19.724], [4.404, 1.856, 18.094], [4.009, 0.675, 15.204], [2.549, 0.363, 17.906], [3.458, 0.51, 12.985], [7.925, 1.647, 18.232], [0.857, 10.102, 15.4], [9.758, 2.956, 17.946], [10.313, 2.563, 12.422], [9.795, 5.675, 11.797], [8.661, 8.52, 15.461], [2.737, 9.594, 16.096], [5.876, 5.604, 17.899], [6.681, 1.066, 15.316]]}, "notes_on_the_results": {"known_limit": "Where our DFT code holds a lanthanide's 4f shell in the core, it uses pslibrary's PAW files with an added f projector. That projector was set by agreement with VASP, so a repeat in VASP isn't wholly independent. "}, "run_times": ["melt and quench of 2 cells with the learned potential PET-MAD, 64 runs (164 atoms): 2,912 to 4,964 s each on 4 vCPUs (AMD EPYC, Intel Xeon).", "r²SCAN relaxation in our DFT code, 128 runs (164 atoms): 131 to 1,145 s each on 16 vCPUs (AMD EPYC, Intel Xeon).", "HSE06 single point in our DFT code, 4 runs (164 atoms): 548 to 1,209 s each on 16 vCPUs (AMD EPYC, Intel Xeon)."]}